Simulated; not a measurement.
{"formula": "Ni2Pt3Cu3", "space_group": "Immm", "property": "electric field gradients and quadrupole couplings", "method": {"name": "r²SCAN", "program": "our DFT code", "known_error": "These runs use our DFT code's usual PAW data, as the ground state did."}, "notes": ["The gradients are for atoms at rest. Vzz is the tensor's principal value of largest size. A coupling is the size of eQVzz/h, for the isotope's tabulated quadrupole moment Q (Stone, IAEA, INDC(NDS)-0833, 2021). A site's number counts its element's sites in the structure's order.", "Spin–orbit coupling is left out, which can move the gradients at and beside Pt. In our tests it moved some heavy elements' by next to nothing, and Bi's in Bi₂Se₃ by over half.", "At Ni, Cu1 and Cu2, a coarser mesh of k-points may change the gradient by up to a quarter, or by 0.04 × 10²¹ V/m² where it is small.", "The gradients are those of the magnetic state, whose order, uneven filling of the orbitals or slight distortion can give a site a gradient or an asymmetry that the structure's symmetry forbids. Where it makes a site's atoms differ, the largest is given. An NQR line leaves out the hyperfine field of that order, which would split it.", "The remaining notes are on the crystal's structure and ground state.", "r²SCAN can give a metal moments that are too large, or that the real one lacks, and can choose the wrong order."], "structure": {"cell": {"a": 3.633, "b": 3.78, "c": 14.933}, "sites": [["Ni", "4i", 0, 0, 0.2499], ["Pt", "2a", 0, 0, 0], ["Pt", "4j", 0.5, 0, 0.3679], ["Cu", "2c", 0.5, 0.5, 0], ["Cu", "4j", 0.5, 0, 0.1304]], "relaxed_in": "r²SCAN", "starting_structure": "a calculated one from the Alexandria database"}, "values": {"sites": {"Ni": {"Vzz_1e21_V_per_m2": -4.76, "asymmetry": 0.32, "isotope": "61Ni", "quadrupole_coupling_size_MHz": 18.6, "highest_NQR_line_MHz": 9.48}, "Pt1": {"Vzz_1e21_V_per_m2": 5.96, "asymmetry": 0.57, "Vzz_axis": "along a"}, "Pt2": {"Vzz_1e21_V_per_m2": 6.39, "asymmetry": 0.76, "Vzz_axis": "along a"}, "Cu1": {"Vzz_1e21_V_per_m2": 1.57, "asymmetry": 0.01, "isotope": "63Cu", "quadrupole_coupling_size_MHz": 8.33, "highest_NQR_line_MHz": 4.17}, "Cu2": {"Vzz_1e21_V_per_m2": 1.62, "asymmetry": 0.08, "isotope": "63Cu", "quadrupole_coupling_size_MHz": 8.61, "highest_NQR_line_MHz": 4.31}}}, "ground_state": {"method": "r²SCAN", "program": "our DFT code", "energy_above_hull_meV_per_atom": 42, "magnetic_order": "antiferromagnetic"}, "notes_on_the_results": {"notes": ["By Löwdin's projections in our DFT code, Pt1's d orbitals hold 9.16 electrons, and dxy + dx²−y² − (dxz + dyz)/2 − dz² is −0.13, with z along the axis of Vzz; Pt2's d orbitals hold 9.13 electrons, and dxy + dx²−y² − (dxz + dyz)/2 − dz² is −0.06, with z along the axis of Vzz. These counts move charge from anions to cations, so they compare only between sites with like neighbours, and to about 0.03 electron. A positive imbalance makes Vzz more positive, but uneven p orbitals, which aren't counted, often outweigh it.", "The gradient at Pt1 and Pt2 is what is left of large parts that cancel.", "The gradient at Ni is less sure than the known error says. In our repeats of gradients over 0.3 × 10²¹ V/m² that passed our other checks, our DFT code's and VASP's sizes differed by over a quarter at 17 of 48 sites of Ni, against 4% of the sites of most other elements.", "We haven't compared a gradient at Pt1 and Pt2 with measurement, so the known error doesn't cover it."]}, "run_times": {"this_property": ["Our DFT code, r²SCAN single point with electric field gradients (16 atoms, 864 k-points, spin-polarised): 5.0 min on 16 vCPUs (Intel Xeon).", "Our DFT code, r²SCAN single point with electric field gradients on a coarser k-mesh as a check (16 atoms, 462 k-points, spin-polarised): 5.6 min on 16 vCPUs (Intel Xeon).", "Our DFT code, r²SCAN single point (16 atoms, 512 k-points, spin-polarised): 2.5 min on 16 vCPUs (AMD EPYC).", "Together these used 3.5 vCPU-hours."]}}